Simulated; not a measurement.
{"formula": "ZrO2", "space_group": "P2_1/c", "property": "point defect", "of": {"defect": "Ga on Zr's site"}, "method": {"name": "r²SCAN supercell at one k-point, searched from several starting structures in PBEsol, corrected for its size, and set against HSE06's band edges, with the energies of the states that are stable or nearly so from a larger supercell of 144 atoms", "program": "VASP 6.6.1, with our DFT code for the band edges and the permittivity, and pydefect 0.10.1 for the correction", "known_error": "Twenty-four acceptors' levels were 0.26 eV from measured ones on average, and mostly too deep; formation energies were 0.5 eV off for Schottky and Frenkel pairs, nearly all in halides, and a like calculation of neutral oxygen vacancies was 0.8 eV off; those tests had no larger supercell, with which 21 acceptors' error fell from 0.22 to 0.16 eV."}, "notes": ["Charges from +1 to −1 were calculated, in a supercell of 72 atoms whose images lie 9.6 Å apart. There, at one mean-value k-point, away from Γ, VASP relaxed 29 defect structures with PBEsol, and then, with r²SCAN, the best at each charge that the defect held. A relaxation stops, often at its first step in the second functional, once it is predicted to gain under 4 meV more in the first or 8 meV in the second, and that gain is counted. One that runs out of steps may have up to 50 meV left. The size correction (after Kumagai and Oba) uses a static permittivity of 17 to 23 by axis.", "The remaining notes are on the crystal's structure and ground state.", "The gap in r²SCAN is typically 20 to 30% too narrow, by our tests."], "caution": "Some of these results are doubtful; see the notes after them.", "values": {"host_band_gap_eV": 5.21, "stable_charges": [1, -1], "further_charges_may_be_stable": true, "transition_levels": [{"charges": "+1/-1", "above_valence_band_eV": 1.01, "below_conduction_band_eV": 4.2}], "formation_energy_with_fermi_level_at_valence_band_top_eV": {"+1": 1.6, "-1": 3.62}, "formation_energy_with_fermi_level_in_mid_gap_eV": 1.01, "growth_for_these_energies": {"favours_the_defect": "most", "chemical_potentials_from_elements_at_0_K_eV": {"Ga": -3.57, "Zr": -9.03}, "in_equilibrium_with": ["O₂ gas at 1000 K and 1 bar", "solid Ga₂O₃ from the Materials Project"]}}, "structure": {"cell": {"a": 5.154, "b": 5.225, "c": 5.332, "beta": 99.41}, "sites": [["Zr", "4e", 0.2239, 0.0422, 0.2903], ["O", "4e", 0.0503, 0.7427, 0.5222], ["O", "4e", 0.4313, 0.1674, 0.6551]], "relaxed_in": "r²SCAN", "starting_structure": "a measured one from the Crystallography Open Database"}, "ground_state": {"method": "r²SCAN", "program": "our DFT code", "energy_above_hull_meV_per_atom": 0, "magnetic_order": "none"}, "notes_on_the_results": {"notes": ["Aligned by the mean electrostatic potential, HSE06's valence-band top lies 0.70 eV below r²SCAN's, and its conduction-band bottom 0.36 eV above r²SCAN's, whose gap is 4.15 eV with the supercell's settings. Unless it is said below, a deep level stays put while those edges move, so its depth changes by that edge's shift.", "With r²SCAN, VASP also relaxed the states that are stable or nearly so in a larger supercell, of 144 atoms whose images lie 12.5 Å apart, and corrected them likewise. That changed their energies by +0.06 eV at +1, +0.06 eV at 0, +0.02 eV at 0 with the hole trapped and +0.03 eV at −1. The results include those changes, while the structures, the relaxation that follows a capture and any other state's energy are the first cell's. Counting from the valence-band top, the first cell alone gave (+1/−1) at 1.02 eV.", "The level (+1/−1) takes more than one electron at once, but there the charge 0 lies 0.03 eV higher with its hole self-trapped (and its self-interaction taken out), so near that a negative U isn't shown.", "At a charge of −1, it has 6 O at 1.95 to 2.24 Å, where Zr had 7 O at 2.05 to 2.27 Å (of which 1 O is now 2.70 Å away). At a charge of +1, it has 6 O at 1.89 to 2.31 Å, where Zr had 7 O at 2.05 to 2.27 Å (of which 1 O is now 2.78 Å away), and lies 0.4 Å off the site, and one O atom has moved 1.1 Å off its site, and two O have formed a bond of 1.50 Å.", "The following capture's numbers are only for information, and aren't settled, since one of its two states is never stable. At a charge of 0 the defect can capture an electron from the conduction-band bottom, which frees 4.22 eV. The atoms then move, by 2.5 amu^½ Å in mass-weighted distance, and give 1.15 eV to phonons, so the emission peaks at 3.07 eV. Of that relaxation, 0.33 eV is the correction for the cell's size, mostly for the ions' polarisation beyond it. The motion and its forces are only those within the cell. By the forces that set off that motion, the phonons' mean energy is 50 meV, and so the Huang–Rhys factor is 23. That makes the band 0.56 eV wide at half its height in the cold, and 0.65 eV at 300 K. The two states' parabolas cross 2.1 eV up, which is the classical barrier to capture without light. Any error in HSE06's gap passes into these energies. This capture is at the level (0/−1), 0.99 eV above the valence-band top and 4.22 eV below the conduction-band bottom. That isn't among the levels above, since the state at a charge of 0 misses being stable by 0.03 eV where it comes nearest. In that state the hole traps itself. 76% of its orbital is on one O. The O's bond to Ga, of 2.00 Å, lengthens by 0.08 Å, and its 2 bonds to Zr, of 2.08 to 2.15 Å, lengthen by between 0.14 and 0.21 Å.", "With the Fermi level at the valence-band top, the formation energy is 2.63 eV at a charge of 0. By these runs that charge is never stable.", "O₂ is taken as no richer than at 1000 K and 1 bar, and all else is at 0 K. With the Fermi level less than 1.59 eV below the conduction-band bottom its energy is below zero, so it would form until it had pushed the Fermi level back.", "No charge more negative than −1 was calculated, so any level at which this Ga takes electrons into its own s shell is missing. This Ga has no valence electron left to give once the defect's charge is −1, so at +1 the further holes are on the host's atoms. Only the nearest neighbours are listed, so longer bonds may be left out. HSE06 often makes so wide a gap too narrow, by a few tenths of an eV or, in the widest, by over 2 eV, so levels may lie further from one edge or both than is given, and one just inside the true gap may be missed. The edges' error also passes into the formation energies of charged states, and of those with a shallow or localised carrier.", "The functionals r²SCAN and HSE06 agree that this defect can turn positive (a donor level) or negative (an acceptor level), and that it is stable at a charge of +1 and −1. A level counts here however deep it is, and needn't dope the crystal. Further charges may be stable in each. The one level that can be compared is (+1/−1): r²SCAN and HSE06 put it 19% and 22% of the way up their gaps, and differ by 3% of the gap. These results aren't independent: the hybrid starts from r²SCAN's structures and spins and tries no other charge, and r²SCAN takes HSE06's band edges. The defect wasn't calculated in DD-RSH-CAM.", "Across a series of dopants on Zr's site in this crystal, r²SCAN, HSE06 and DD-RSH-CAM mostly agree on the trend of the levels that all three give as values. Among 13 dopants, 30 pairs of those levels have the same charges and lie at least 5% of the gap apart in some functional, and all three put 29 of these pairs in the same order. That leaves out any level that one of them doesn't settle, on which they may agree less. On whether a dopant can turn positive, negative, both or neither anywhere in the gap, they agree for 10 of the 10 whose stable charges all three give."]}, "run_times": {"this_property": ["Our DFT code, r²SCAN single point (12 atoms, 72 k-points): 8 s on 4 vCPUs (AMD EPYC).", "Our DFT code, HSE06 single point with band energies (12 atoms, 40 k-points, bands at 5 k-points): 29 s on 16 vCPUs (AMD EPYC).", "Our DFT code, r²SCAN single point with band energies (12 atoms, 126 k-points, bands at 4 k-points): 7 s on 4 vCPUs (AMD EPYC).", "Our DFT code, r²SCAN DFPT Γ-point phonons, permittivity and Born charges with their ground state (12 atoms, 72 k-points, further k-points of its own for the field's response): 28 s on 16 vCPUs (Intel Xeon).", "pydefect, finite-size charge corrections, 40 runs: 2 to 4 s each on 4 vCPUs (AMD EPYC), summing to 1.7 min.", "Its runs, timed or not, include those on the perfect crystal, and any on an element, but not those behind its hull of competing phases."]}}